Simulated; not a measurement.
{"formula": "MgGeTe2", "space_group": "R-3m", "property": "relaxed structure and formation energy", "method": {"name": "r²SCAN+rVV10", "program": "dft", "known_error": "On compounds with a large volume per atom in our tests, it missed measured formation enthalpies by 0.06 eV per atom and volumes by 1.7% on average. Its competing phases and elements may have used one too. Put on one zero, their energies agreed within 0.13 meV per atom in nine of ten, but about one magnetic run in fifty ended in another state."}, "notes": ["A learned potential took the relaxation's first steps, and DFT finished it. No distortion of lower symmetry was looked for, except any that an order of spins or orbitals brings, so the crystal may be unstable against one.", "The values with spin–orbit coupling rest on a further run, with no atom moved. All the others leave it out.", "The hull is built from a list of measured and predicted phases of these elements, in the same method. Most of those were relaxed by a learned potential and then loosely by DFT, which in a few left the potential's cell as it was.", "The formation energy is relative to hcp Mg, diamond Ge and trigonal Te.", "Our list of phases has no other structure of this formula, so none was compared."], "caution": "Some of these results are doubtful; see the notes after them.", "values": {"formation_energy_eV_per_atom": -0.469, "energy_above_hull_meV_per_atom": 80, "cohesive_energy_eV_per_atom": 3.19, "band_gap_eV": 0.43, "gap_is_direct": false, "least_direct_gap_eV": 1.52, "density_g_per_cm3": 5.52, "volume_Å3_per_atom": 26.47, "magnetic_order": "none", "formation_energy_with_spin_orbit_eV_per_atom": -0.461, "band_gap_with_spin_orbit_eV": 0.36, "least_direct_gap_with_spin_orbit_eV": 1.42, "dimensions_of_bonding": 3, "is_polar": false, "nearest_neighbours_Å": {"Mg–Te": 2.97, "Ge–Te": 2.99}, "neighbours": {"Mg": "6 Te at 2.97 Å [MgTe₆ octahedron]", "Ge": "6 Te at 2.99 Å [GeTe₆ octahedron]", "Te": "3 Mg at 2.97 Å and 3 Ge at 2.99 Å"}, "lowest_mixture_of_other_formulas": [{"formula": "GeTe", "space_group": "R-3m", "share_of_atoms": 0.5, "formation_energy_eV_per_atom": -0.069, "structure_is_from": "Alexandria"}, {"formula": "MgTe", "space_group": "P6_3mc", "share_of_atoms": 0.5, "formation_energy_eV_per_atom": -1.029, "structure_is_from": "the Materials Project"}], "energy_above_that_mixture_meV_per_atom": 80}, "structure": {"cell": {"a": 4.226, "c": 20.531}, "sites": [["Mg", "3a", 0, 0, 0], ["Ge", "3b", 0, 0, 0.5], ["Te", "6c", 0, 0, 0.2508]], "relaxed_in": "r²SCAN+rVV10", "before_relaxation": {"source": "a calculated one from the Alexandria database", "space_group": "R-3m", "cell": {"a": 4.267, "c": 20.7}, "sites": [["Mg", "3a", 0, 0, 0], ["Ge", "3b", 0, 0, 0.5], ["Te", "6c", 0, 0, 0.2509]]}}, "notes_on_the_results": {"notes": ["With a gap as narrow as this crystal's, r²SCAN+rVV10 can put the wrong valley lowest, as it does in Ge.", "Through its 6 Te, Mg shares edges with 6 Mg and 6 Ge, and corners with 6 Ge. Through its 6 Te, Ge shares edges with 6 Mg and 6 Ge, and corners with 6 Mg.", "No moments survive from a start with parallel spins.", "The band gap is indirect, from a point near k = (0.03, 0.02, 1.5) to the zone-boundary point k = (0.5, 0, 0.5). The least direct gap lies at the zone-boundary point k = (0, 0, 1.5). Here k is in the reciprocal axes of the conventional cell.", "In r²SCAN+rVV10, a gap as narrow as this crystal's is often half the real one, or less."]}, "run_times": {"relaxation_and_ground_state": ["The learned potential PET-MAD, first guess at the structure, which DFT may not use (4 atoms): 15 s on 4 vCPUs (AMD EPYC).", "r²SCAN+rVV10 single point, 3 runs (4 atoms): from 5 s (108 k-points) to 8 s (392 k-points) on 4 vCPUs (AMD EPYC), summing to 20 s.", "r²SCAN+rVV10 relaxation, 2 runs (4 atoms): 8 s (108 k-points, 5 steps) and 9 s (196 k-points, 3 steps) on 4 vCPUs (AMD EPYC).", "r²SCAN+rVV10 single point with band energies, 4 runs (4 atoms, 242 k-points): from 5 s (bands at 19 k-points) to 12 s (bands at 150 k-points) on 4 vCPUs (AMD EPYC), summing to 29 s.", "r²SCAN+rVV10+SOC single point with band energies (4 atoms, 108 k-points, bands at 11 k-points): 9 s on 4 vCPUs (AMD EPYC).", "Together these used 6.0 vCPU-minutes."]}}